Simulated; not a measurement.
{"formula": "C13H15NO5", "space_group": "P-1", "property": "electric field gradients and quadrupole couplings", "method": {"name": "r²SCAN+rVV10", "program": "dft", "known_error": "In our tests on 74 crystals, 83 quadrupole couplings of various elements lay typically 10% from the measured ones, and within 25% four times in five, though small ones can be far off."}, "notes": ["The gradients are for atoms at rest. Vzz is the tensor's principal value of largest size. A coupling is the size of eQVzz/h, for the isotope's tabulated quadrupole moment Q (Stone, IAEA, INDC(NDS)-0833, 2021). A site's number counts its element's sites in the structure's order.", "Our tests had no ²H, and no ¹⁴N in a molecule. Where water or a CH₃, NH₃ or NH₄ group turns, a measured coupling is an average, and can be far smaller.", "The remaining notes are on the crystal's structure and ground state.", "In a crystal of molecules, the gap in r²SCAN+rVV10 was typically 35 to 45% narrower than by G₀W₀ in our tests."], "caution": "Some of these results are doubtful; see the notes after them.", "values": {"sites": {"C1": {"Vzz_1e21_V_per_m2": 1.99, "asymmetry": 0.46}, "C2": {"Vzz_1e21_V_per_m2": 3.23, "asymmetry": 0.2}, "C3": {"Vzz_1e21_V_per_m2": 4.37, "asymmetry": 0.2}, "C4": {"Vzz_1e21_V_per_m2": 1.62, "asymmetry": 0.29}, "C5": {"Vzz_1e21_V_per_m2": 3.71, "asymmetry": 0.07}, "C6": {"Vzz_1e21_V_per_m2": -3.59, "asymmetry": 0.08}, "C7": {"Vzz_1e21_V_per_m2": 3.86, "asymmetry": 0.23}, "C8": {"Vzz_1e21_V_per_m2": 1.59, "asymmetry": 1.0}, "C9": {"Vzz_1e21_V_per_m2": -3.84, "asymmetry": 0.27}, "C10": {"Vzz_1e21_V_per_m2": 1.04, "asymmetry": 0.13}, "C11": {"Vzz_1e21_V_per_m2": 4.53, "asymmetry": 0.17}, "C12": {"Vzz_1e21_V_per_m2": 3.75, "asymmetry": 0.18}, "C13": {"Vzz_1e21_V_per_m2": -3.89, "asymmetry": 0.26}, "H1": {"Vzz_1e21_V_per_m2": 2.65, "asymmetry": 0.05, "isotope": "2H", "quadrupole_coupling_size_MHz": 0.183, "highest_NQR_line_MHz": 0.139}, "H2": {"Vzz_1e21_V_per_m2": 2.68, "asymmetry": 0.08, "isotope": "2H", "quadrupole_coupling_size_MHz": 0.185, "highest_NQR_line_MHz": 0.142}, "H3": {"Vzz_1e21_V_per_m2": 2.5, "asymmetry": 0.08, "isotope": "2H", "quadrupole_coupling_size_MHz": 0.173, "highest_NQR_line_MHz": 0.133}, "H4": {"Vzz_1e21_V_per_m2": 2.82, "asymmetry": 0.08, "isotope": "2H", "quadrupole_coupling_size_MHz": 0.195, "highest_NQR_line_MHz": 0.15}, "H5": {"Vzz_1e21_V_per_m2": 2.79, "asymmetry": 0.08, "isotope": "2H", "quadrupole_coupling_size_MHz": 0.193, "highest_NQR_line_MHz": 0.148}, "H6": {"Vzz_1e21_V_per_m2": 2.79, "asymmetry": 0.07, "isotope": "2H", "quadrupole_coupling_size_MHz": 0.193, "highest_NQR_line_MHz": 0.148}, "H7": {"Vzz_1e21_V_per_m2": 2.73, "asymmetry": 0.09, "isotope": "2H", "quadrupole_coupling_size_MHz": 0.189, "highest_NQR_line_MHz": 0.146}, "H8": {"Vzz_1e21_V_per_m2": 2.65, "asymmetry": 0.06, "isotope": "2H", "quadrupole_coupling_size_MHz": 0.183, "highest_NQR_line_MHz": 0.14}, "H9": {"Vzz_1e21_V_per_m2": 2.89, "asymmetry": 0.07, "isotope": "2H", "quadrupole_coupling_size_MHz": 0.199, "highest_NQR_line_MHz": 0.153}, "H10": {"Vzz_1e21_V_per_m2": 2.17, "asymmetry": 0.04, "isotope": "2H", "quadrupole_coupling_size_MHz": 0.15, "highest_NQR_line_MHz": 0.114}, "H11": {"Vzz_1e21_V_per_m2": 2.74, "asymmetry": 0.1, "isotope": "2H", "quadrupole_coupling_size_MHz": 0.19, "highest_NQR_line_MHz": 0.147}, "H12": {"Vzz_1e21_V_per_m2": 2.75, "asymmetry": 0.09, "isotope": "2H", "quadrupole_coupling_size_MHz": 0.19, "highest_NQR_line_MHz": 0.147}, "H13": {"Vzz_1e21_V_per_m2": 2.68, "asymmetry": 0.09, "isotope": "2H", "quadrupole_coupling_size_MHz": 0.185, "highest_NQR_line_MHz": 0.143}, "H14": {"Vzz_1e21_V_per_m2": 2.61, "asymmetry": 0.08, "isotope": "2H", "quadrupole_coupling_size_MHz": 0.18, "highest_NQR_line_MHz": 0.139}, "H15": {"Vzz_1e21_V_per_m2": 2.95, "asymmetry": 0.1, "isotope": "2H", "quadrupole_coupling_size_MHz": 0.204, "highest_NQR_line_MHz": 0.158}, "O1": {"Vzz_1e21_V_per_m2": 16.9, "asymmetry": 0.59, "isotope": "17O", "quadrupole_coupling_size_MHz": 10.5, "highest_NQR_line_MHz": 2.97}, "O2": {"Vzz_1e21_V_per_m2": -12.8, "asymmetry": 0.56, "isotope": "17O", "quadrupole_coupling_size_MHz": 7.9, "highest_NQR_line_MHz": 2.25}, "O3": {"Vzz_1e21_V_per_m2": -13.9, "asymmetry": 0.19, "isotope": "17O", "quadrupole_coupling_size_MHz": 8.6, "highest_NQR_line_MHz": 2.56}, "O4": {"Vzz_1e21_V_per_m2": -12.6, "asymmetry": 0.5, "isotope": "17O", "quadrupole_coupling_size_MHz": 7.77, "highest_NQR_line_MHz": 2.23}, "O5": {"Vzz_1e21_V_per_m2": 15.0, "asymmetry": 0.11, "isotope": "17O", "quadrupole_coupling_size_MHz": 9.31, "highest_NQR_line_MHz": 2.79}, "N": {"Vzz_1e21_V_per_m2": 2.91, "asymmetry": 0.94, "Vzz_axis": "at 90° to the line to its nearest atom, an H", "isotope": "14N", "quadrupole_coupling_size_MHz": 1.44, "highest_NQR_line_MHz": 1.42}}}, "structure": {"cell": {"a": 6.566, "b": 8.144, "c": 12.24, "alpha": 85.35, "beta": 79.32, "gamma": 66.62}, "sites": [["C", "2i", 0.043, 0.1195, 0.1703], ["C", "2i", 0.0703, 0.2106, 0.0729], ["C", "2i", 0.0789, 0.6361, 0.0976], ["C", "2i", 0.0922, 0.7351, -0.0027], ["C", "2i", 0.1482, 0.5646, 0.6145], ["C", "2i", 0.151, 0.9189, 0.7986], ["C", "2i", 0.2183, 0.69, 0.4283], ["C", "2i", 0.2431, 0.5883, 0.161], ["C", "2i", 0.2806, 0.7794, 0.9653], ["C", "2i", 0.3145, 0.8686, 0.8665], ["C", "2i", 0.3498, 0.0551, 0.6653], ["C", "2i", 0.4349, 0.1, 0.3839], ["C", "2i", 0.4288, 0.643, 0.1315], ["H", "2i", 0.0657, 0.4003, 0.8779], ["H", "2i", -0.0171, 0.5702, 0.6066], ["H", "2i", 0.0286, 0.8262, 0.5697], ["H", "2i", 0.065, 0.6899, 0.4066], ["H", "2i", 0.1655, 0.0765, 0.2261], ["H", "2i", 0.2185, 0.2415, 0.0478], ["H", "2i", 0.1584, 0.5764, 0.7009], ["H", "2i", 0.2558, 0.7998, 0.386], ["H", "2i", 0.2426, 0.5087, 0.2362], ["H", "2i", 0.3109, 0.7422, 0.5721], ["H", "2i", 0.279, 0.4402, 0.5803], ["H", "2i", 0.3553, 0.5617, 0.4067], ["H", "2i", 0.3031, 0.1522, 0.5981], ["H", "2i", 0.3808, 0.1204, 0.7315], ["H", "2i", 0.4641, 0.8979, 0.8459], ["O", "2i", 0.1612, 1.0078, 0.7012], ["O", "2i", 0.2642, 0.0616, 0.404], ["O", "2i", 0.422, 0.382, 0.8154], ["O", "2i", 0.4443, 0.2453, 0.4037], ["O", "2i", 0.4403, 0.7353, 0.0313], ["N", "2i", 0.1796, 0.7171, 0.5498]], "relaxed_in": "r²SCAN+rVV10", "starting_structure": "a measured one from the Crystallography Open Database"}, "ground_state": {"method": "r²SCAN+rVV10", "program": "dft", "energy_above_hull_meV_per_atom": 191, "magnetic_order": "none"}, "notes_on_the_results": {"notes": ["By Löwdin's projections, N's p orbital along the axis of Vzz holds 1.21 electrons, and the two across it 1.37 each on average. These counts move charge from anions to cations, so they compare only between sites with like neighbours, and to about 0.03 electron. In our tests an imbalance of under 0.2 electron followed the gradient poorly.", "Where the asymmetry is near 1, Vzz's sign and axis say little.", "The remaining notes are on the crystal's structure and ground state.", "Its volume ends 7% smaller than in the measured structure from which it began. The calculation leaves out thermal and zero-point expansion."]}, "run_times": {"this_property": ["r²SCAN+rVV10 single point with electric field gradients (68 atoms, 80 k-points): 38 s on 16 vCPUs (Intel Xeon).", "r²SCAN+rVV10 single point (68 atoms, 80 k-points): 33 s on 16 vCPUs (AMD EPYC).", "Together these used 19 vCPU-minutes."]}}